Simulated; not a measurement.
{"formula": "CsSrFe2Br8", "space_group": "P-1", "property": "electric field gradients and quadrupole couplings", "method": {"name": "r²SCAN+U+rVV10 (U = 2.5 eV on Fe)", "program": "dft", "known_error": "In our tests on 74 crystals, none a known magnet or with a U, 83 quadrupole couplings lay typically 10% from the measured ones, but small ones can be far off, and in four salts with nearly degenerate d orbitals Fe's Mössbauer splittings were mostly 1.6 to 3 times too large."}, "notes": ["The gradients are for atoms at rest. Vzz is the tensor's principal value of largest size. A coupling is the size of eQVzz/h, for the isotope's tabulated quadrupole moment Q (Stone, IAEA, INDC(NDS)-0833, 2021). A site's number counts its element's sites in the structure's order.", "The gradients are those of the magnetic state, whose order, uneven filling of the orbitals or slight distortion can give a site a gradient or an asymmetry that the structure's symmetry forbids. Where it makes a site's atoms differ, the largest is given. An NQR line leaves out the hyperfine field of that order, which would split it.", "The remaining notes are on the crystal's structure and ground state.", "In our tests on five chlorides and bromides, the gap in r²SCAN with a U was up to 1.5 eV too narrow.", "r²SCAN+U+rVV10 can choose the wrong magnetic order, or give one to a crystal that really has none.", "With a U, an order of the d orbitals can distort a crystal far more than it really does."], "caution": "Some of these results are doubtful; see the notes after them.", "structure": {"cell": {"a": 7.786, "b": 10.55, "c": 10.937, "alpha": 102.03, "beta": 93.01, "gamma": 91.72}, "sites": [["Cs", "1a", 0, 0, 0], ["Cs", "1f", 0.5, 0, 0.5], ["Sr", "1c", 0, 0.5, 0], ["Sr", "1h", 0.5, 0.5, 0.5], ["Fe", "2i", 0.0167, 0.7188, 0.4187], ["Fe", "2i", 0.4797, 0.272, 0.087], ["Br", "2i", 0.0025, 0.5115, 0.2878], ["Br", "2i", 0.0566, 0.901, 0.3342], ["Br", "2i", 0.2324, 0.266, 0.4625], ["Br", "2i", 0.2408, 0.2776, 0.9299], ["Br", "2i", 0.2524, 0.7266, 0.0231], ["Br", "2i", 0.2521, 0.7266, 0.57], ["Br", "2i", 0.436, 0.0871, 0.1823], ["Br", "2i", 0.4775, 0.4911, 0.2289]], "relaxed_in": "r²SCAN+U+rVV10 (U = 2.5 eV on Fe)", "starting_structure": "a calculated one from the Alexandria database"}, "values": {"sites": {"Cs1": {"Vzz_1e21_V_per_m2": 8.86, "asymmetry": 0.36, "isotope": "133Cs", "quadrupole_coupling_size_MHz": 0.735, "highest_NQR_line_MHz": 0.155}, "Cs2": {"Vzz_1e21_V_per_m2": -5.57, "asymmetry": 0.9, "isotope": "133Cs", "quadrupole_coupling_size_MHz": 0.462, "highest_NQR_line_MHz": 0.09}, "Sr1": {"Vzz_1e21_V_per_m2": 5.2, "asymmetry": 0.47, "isotope": "87Sr", "quadrupole_coupling_size_MHz": 38.3, "highest_NQR_line_MHz": 6.27}, "Sr2": {"Vzz_1e21_V_per_m2": -7.54, "asymmetry": 0.23, "isotope": "87Sr", "quadrupole_coupling_size_MHz": 55.6, "highest_NQR_line_MHz": 9.23}, "Fe1": {"Vzz_1e21_V_per_m2": -3.56, "asymmetry": 0.17}, "Fe2": {"Vzz_1e21_V_per_m2": 19.5, "asymmetry": 0.14}, "Br1": {"Vzz_1e21_V_per_m2": 21.8, "asymmetry": 0.32, "Vzz_axis": "towards a neighbouring Fe", "isotope": "79Br", "quadrupole_coupling_size_MHz": 163, "highest_NQR_line_MHz": 82.7}, "Br2": {"Vzz_1e21_V_per_m2": 21.5, "asymmetry": 0.09, "Vzz_axis": "towards a neighbouring Fe", "isotope": "79Br", "quadrupole_coupling_size_MHz": 160, "highest_NQR_line_MHz": 80.2}, "Br3": {"Vzz_1e21_V_per_m2": 21.7, "asymmetry": 0.19, "Vzz_axis": "towards a neighbouring Fe", "isotope": "79Br", "quadrupole_coupling_size_MHz": 162, "highest_NQR_line_MHz": 81.5}, "Br4": {"Vzz_1e21_V_per_m2": 14.5, "asymmetry": 0.4, "Vzz_axis": "towards a neighbouring Fe", "isotope": "79Br", "quadrupole_coupling_size_MHz": 108, "highest_NQR_line_MHz": 55.3}, "Br5": {"Vzz_1e21_V_per_m2": 15.9, "asymmetry": 0.1, "Vzz_axis": "towards a neighbouring Fe", "isotope": "79Br", "quadrupole_coupling_size_MHz": 119, "highest_NQR_line_MHz": 59.6}, "Br6": {"Vzz_1e21_V_per_m2": 21.0, "asymmetry": 0.32, "Vzz_axis": "towards a neighbouring Fe", "isotope": "79Br", "quadrupole_coupling_size_MHz": 157, "highest_NQR_line_MHz": 79.8}, "Br7": {"Vzz_1e21_V_per_m2": 17.8, "asymmetry": 0.1, "Vzz_axis": "towards a neighbouring Fe", "isotope": "79Br", "quadrupole_coupling_size_MHz": 133, "highest_NQR_line_MHz": 66.5}, "Br8": {"Vzz_1e21_V_per_m2": 16.1, "asymmetry": 0.56, "Vzz_axis": "towards a neighbouring Fe", "isotope": "79Br", "quadrupole_coupling_size_MHz": 120, "highest_NQR_line_MHz": 63.1}}}, "ground_state": {"method": "r²SCAN+U+rVV10", "program": "dft", "energy_above_hull_meV_per_atom": 96, "magnetic_order": "antiferromagnetic", "kind_of_order_is_decided_in_this_method": false}, "notes_on_the_results": {"notes": ["By Löwdin's projections, Br1's p orbital along the axis of Vzz holds 1.70 electrons, and the two across it 1.87 each on average; Br2's p orbital along the axis of Vzz holds 1.70 electrons, and the two across it 1.86 each on average; Br3's p orbital along the axis of Vzz holds 1.70 electrons, and the two across it 1.87 each on average. These counts move charge from anions to cations, so they compare only between sites with like neighbours, and to about 0.03 electron. In our tests an imbalance of under 0.2 electron followed the gradient poorly.", "Where the asymmetry is near 1, Vzz's sign and axis say little.", "The remaining notes are on the crystal's structure and ground state.", "The crystal's relaxation began in space group C2/m with 12 atoms in the primitive cell, and didn't keep that symmetry.", "The magnetic order is undecided, since the lowest states are too close to rank with confidence.", "The gap depends on the order: in r²SCAN+U+rVV10 and on the same k-points, another state, with a net moment of 9.0 μB per formula unit, has a gap that is 0.07 eV narrower.", "Against the structure on which the magnetic orders were first compared, the lowest one's relaxation strains the crystal by up to 3.9% and shifts atoms by up to 0.50 Å.", "The electrons with a U may settle in several states, and this is the lowest that a search found in this cell."]}, "run_times": {"this_property": ["r²SCAN+U+rVV10 single point with electric field gradients (48 atoms, 24 k-points, spin-polarised): 15 min on 16 vCPUs (Intel Xeon).", "r²SCAN+U+rVV10 single point (48 atoms, 24 k-points, spin-polarised): 14 min on 16 vCPUs (Intel Xeon).", "Together these used 7.8 vCPU-hours."]}}